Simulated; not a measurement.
{"formula": "Y5Ni2Sn", "space_group": "I4/mcm", "property": "a calculation that gave no result", "of": {"calculation": "magnetocrystalline anisotropy", "settings": {"functional": "r2SCAN", "self-consistent": false}}, "method": {"name": "magnetocrystalline anisotropy, for the crystal as relaxed in r²SCAN", "program": "dft"}, "caution": "The crystal's structure or ground state is in some doubt; see the notes after the results.", "structure": {"cell": {"a": 7.684, "c": 13.367}, "sites": [["Y", "4c", 0, 0, 0], ["Y", "16l", 0.1594, 0.6594, 0.1357], ["Ni", "8h", 0.3725, 0.8725, 0], ["Sn", "4a", 0, 0, 0.25]], "relaxed_in": "r²SCAN", "starting_structure": "a calculated one from the Alexandria database"}, "ground_state": {"method": "r²SCAN", "program": "dft", "energy_above_hull_meV_per_atom": 34, "magnetic_order": "ferromagnetic"}, "notes_on_the_results": {"notes": ["The anisotropy is not settled, since the spins' response to spin–orbit coupling could not be solved.", "The remaining notes are on the crystal's structure and ground state.", "DFT often gives a metal weak moments that the real one lacks, so this one's may not be real."]}, "run_times": {"this_calculation": ["r²SCAN single point with force-theorem magnetic anisotropy, stopped by an error, 2 runs (16 atoms, 5×5×5 k-mesh, spin-polarised): 2.0 to 7.2 min each on 16 vCPUs (Intel Xeon)."]}}